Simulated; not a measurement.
{"formula": "FeAlBr6", "space_group": "Cm", "property": "band gap", "method": {"name": "HSE06, without phonons or spin–orbit coupling", "program": "dft", "known_error": "In our tests on 44 magnetic insulators of 3d metals, HSE06 missed the measured gap, mostly an edge of absorption, by 0.7 eV on average, and was usually too wide."}, "notes": ["Whether the gap is direct is judged in the zone of the magnetic cell, which is twice as large as the crystal's primitive cell and folds its bands.", "Excitations within a partly filled d shell can absorb light far below this gap.", "The remaining notes are on the crystal's structure and ground state.", "r²SCAN+U+rVV10 can choose the wrong magnetic order, or give one to a crystal that really has none."], "structure": {"cell": {"a": 12.579, "b": 7.284, "c": 7.21, "beta": 125.06}, "sites": [["Fe", "2a", 0, 0, 0], ["Al", "2a", 0.3069, 0, 0.1481], ["Br", "2a", 0.3464, 0, 0.8799], ["Br", "2a", 0.4754, 0, 0.5137], ["Br", "2a", 0.8219, 0, 0.6352], ["Br", "2a", 0.9689, 0, 0.2835], ["Br", "4b", 0.1572, 0.2432, 0.0712]], "relaxed_in": "r²SCAN+U+rVV10 (U = 2.5 eV on Fe)", "starting_structure": "a guess, made by putting other elements into another crystal's structure, and relaxing or resizing it with learned potentials"}, "values": {"band_gap_eV": 2.8, "gap_type": "direct", "least_direct_gap_eV": 2.8, "sizes_of_the_largest_moments_within_atomic_spheres_μB": {"Fe": 3.88, "Br": 0.19}}, "ground_state": {"method": "r²SCAN+U+rVV10", "program": "dft", "energy_above_hull_meV_per_atom": 61, "band_gap_eV": 1.96, "magnetic_order": "antiferromagnetic"}, "run_times": {"this_property": ["HSE06 single point with band energies (16 atoms, 18 k-points, bands at 6 k-points, spin-polarised): 57 s on 16 vCPUs (Intel Xeon)."]}}